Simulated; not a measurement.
{"formula": "Rb4NpF10", "space_group": "I4/m", "property": "effective masses", "method": {"name": "r²SCAN without spin–orbit coupling or phonons, as the bare bands' conductivity masses, averaged over each edge's carriers at 300 K", "program": "The DFT code and BoltzTraP2 26.3.1", "known_error": "Our tests don't cover masses that fail their checks, or that are from a gap under 0.1 eV."}, "notes": ["Values are capped at 50 mₑ. A heavier mass is only rough, and the interpolation's noise can make it far too light.", "In reality an actinide's 5f bands are much changed by spin–orbit coupling and by correlation, which are left out, so the figures for any edge that is made of them are only a rough guide.", "The remaining notes are on the crystal's structure and ground state.", "A partly filled 5f shell has several states in r²SCAN, and a calculation can end in one that is up to 0.1 eV per atom above the lowest, with another gap and another ranking of the magnetic orders.", "The ground state's moments on neptunium are the spins alone, without the orbital moments that spin–orbit coupling brings. The real moments on neptunium, and their order, may be quite different, or they may vanish.", "r²SCAN puts the filled 5f levels of neptunium too high and the empty ones too low, so the real gap may be much wider than r²SCAN's, as it was by 1.5 to 2 eV in our tests of three dioxides.", "r²SCAN can choose the wrong magnetic order, or give one to a crystal that really has none."], "caution": "Some of these results are doubtful; see the notes after them.", "values": {"electron_mass_mₑ": null, "hole_mass_mₑ": null}, "structure": {"cell": {"a": 9.738, "c": 6.409}, "sites": [["Rb", "8h", 0.1931, 0.4083, 0], ["Np", "2a", 0, 0, 0], ["F", "4d", 0, 0.5, 0.25], ["F", "16i", 0.0879, 0.1545, 0.1923]], "relaxed_in": "r²SCAN", "starting_structure": "a calculated one from the Alexandria database"}, "ground_state": {"method": "r²SCAN", "program": "dft", "energy_above_hull_meV_per_atom": 6, "magnetic_order": "antiferromagnetic", "kind_of_order_is_decided_in_this_method": false}, "notes_on_the_results": {"notes": ["Carrier masses, by BoltzTraP2 on the DFT code's bands in r²SCAN without spin–orbit coupling, whose gap is 0.10 eV. They are averaged over the carriers in all of a band edge's valleys at 300 K, with one relaxation time, and over magnetic domains. The figures in these notes are only a guide, and aren't given as values.", "Electrons: 680 mₑ in the ab plane and 390 along c, with a harmonic mean of 540. Their density-of-states mass, with all bands and valleys, is 23.0 mₑ. At the edge's own wavevector, the next band of its spin lies 0.09 eV higher. Among the states within 0.1 eV of the edge, that vertical distance falls to about 0.08 eV.", "Holes: over 310 mₑ in the ab plane and 2.88 along c, with a harmonic mean of 8.49. Their density-of-states mass, with all bands and valleys, is 14.2 mₑ. At the edge's own wavevector, the next band of its spin lies 0.27 eV lower. Among the states within 0.1 eV of the edge, that vertical distance falls to zero.", "The magnetic cell is twice as large as the crystal's primitive cell. That folds the bands, so the next band can be the same one, brought from another wavevector.", "With a gap under 0.1 eV the masses are unsure, since a slight error in the levels could close it, or change a light mass greatly.", "The remaining notes are on the crystal's structure and ground state.", "The magnetic order is undecided, since the lowest states are too close to rank with confidence."]}, "run_times": {"this_property": ["r²SCAN single point with band energies, 6 runs (30 atoms, 180 k-points, spin-polarised): from 6.2 min (bands at 320 k-points) to 15 min (bands at 307 k-points) on 32 vCPUs, summing to 59 min.", "BoltzTraP2, band interpolation and Boltzmann transport (30 atoms, 30 bands, 594 irreducible k-points): 10 s on 4 vCPUs (AMD EPYC).", "Together these used 32 vCPU-hours."]}}